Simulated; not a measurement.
{"material": "amorphous Ta₂O₅", "defect": "N in place of O", "method": "These results are calculated by density functional theory, in the hybrid HSE06 unless a key names another functional. The film is modelled by 6 periodic cells, with no surface, which were chosen from 8 for a low energy and a wide gap. First the learned potential PET-MAD-S 1.6 quenched them from the melt at about 70 K/ps, with springs to keep hot anions from pairing. r²SCAN then aged each by keeping whichever of over 100 local disturbances lowered it, and r²SCAN+rVV10 relaxed it to zero stress. Plain r²SCAN then relaxed its atoms once more. Each site is a random O atom of a cell. The film only relaxes about the defect, and isn't melted or annealed with it, so an impurity that was there during growth may be bonded otherwise. Our plane-wave PAW DFT code relaxed each charge at fixed volume and spin, first in r²SCAN (500 eV) from distorted starts and from the neighbouring charges' structures, and then in HSE06 (450 eV) from the best of those, at Γ. Spin–orbit coupling and zero-point motion are left out. Charged cells have Kumagai and Oba's correction, and vertical levels that of Gake et al., both in our own code, with the film's dielectric constants from perturbation theory in r²SCAN, at Γ in one to three of its cells.", "known_error": "In our tests, mostly on vacancies, H and main-group guests in oxides and nitrides, a site's thermodynamic level in HSE06 moved by 0.05 eV in VASP at the same structures (root mean square), by 0.2 in a cell four times as large, and by 0.2 with 60% more starts, which moved a mean of six sites by 0.1. Most hardly moved, and a few by 1 eV or more. Those starts moved HSE06's vertical levels by 0.4 eV, and formation energies in both HSE06 and r²SCAN by 0.2, apart from two sites in Si₃N₄. Where we compared them, HSE06's gaps of such cells lay from about 1.5 eV under measured ones (SiO₂ and AlN) to about 1 over (Nb₂O₅), so whether a level near an edge is in a real film's gap isn't settled.", "check_against_measurements": "In HSE06, eleven vertical levels in amorphous oxides were 0.9 eV from measured absorption, photoemission and detrapping energies (root mean square), which misses our bar of 0.6, though an absorption also has the attraction that these leave out. The error in a change was 1.2 eV, against 2.1 for predicting none. HSE06's thermodynamic levels in two silicate glasses failed against redox potentials in melts: under 80% of pairs were in order, and changes were worse than predicting none. A melt compensates each charge and these cells don't, and the errors follow the defect's charge, by about 1 eV for each unit.", "definitions": "A level is the Fermi level at which two relaxed charges are equal in energy, whatever barrier lies between them. A vertical level keeps the atoms of its first charge, and has no attraction between electron and hole. Each method's edges are its own highest filled and lowest empty levels of the same cell with nothing added. They can be tail states, and they and the film's own traps can lie on the miscoordinated atoms that a fast quench leaves. U is the level at which a charge gains an electron less that at which it loses one. It is given only at sites where every carrier is on or beside the defect, so its mean needn't be the difference of the mean levels. A carrier counts as spread if under about half of it lies in a sphere of 15 atoms' volume. So small a cell can't hold a shallow, hydrogen-like state. A state with no unpaired electron is spin-restricted. Each method has its own state of each charge, which is the lowest that it found, except that one with a spread carrier has to be 0.7 eV lower to count, and one with a carrier trapped elsewhere 0.5 eV. Charges that weren't tried can be lower, as the film itself can trap further carriers. A bond is any contact within 0.45 Å of the covalent radii's sum that no third atom bridges at over 80°. Formation energies have the Fermi level at the method's own valence edge, and exchange atoms with N₂ molecules and O₂ molecules. They leave out what the glass itself gained, where undoing the defect shows a gain.", "charges_tried": ["+1", "0", "−1"], "sites": 6, "levels": [{"charges": "+1/0", "above_valence_edge_in_hse06_ev": {"mean": 2.44, "standard_deviation": 0.29, "sites": 6}, "below_conduction_edge_in_hse06_ev": {"mean": 2.45, "standard_deviation": 0.31, "sites": 6}, "above_valence_edge_by_site_in_hse06_ev": [2.3, 2.61, 2.08, 2.23, 2.5, 2.9], "above_valence_edge_in_r2scan_ev": {"mean": 1.51, "standard_deviation": 0.32, "sites": 6}}, {"charges": "0/−1", "above_valence_edge_in_hse06_ev": {"mean": 1.95, "standard_deviation": 0.23, "sites": 6}, "below_conduction_edge_in_hse06_ev": {"mean": 2.93, "standard_deviation": 0.21, "sites": 6}, "above_valence_edge_by_site_in_hse06_ev": [2.16, 2.04, 1.62, 2.12, 2.09, 1.69], "above_valence_edge_in_r2scan_ev": {"mean": 1.23, "standard_deviation": 0.22, "sites": 6}}, {"charges": "+1/−1", "above_valence_edge_in_hse06_ev": {"mean": 2.2, "standard_deviation": 0.18, "sites": 6}, "below_conduction_edge_in_hse06_ev": {"mean": 2.69, "standard_deviation": 0.17, "sites": 6}, "above_valence_edge_by_site_in_hse06_ev": [2.23, 2.33, 1.85, 2.18, 2.29, 2.29], "above_valence_edge_in_r2scan_ev": {"mean": 1.37, "standard_deviation": 0.17, "sites": 6}}], "vertical_levels": [{"from_charge": "0", "to_charge": "+1", "above_valence_edge_in_hse06_ev": {"mean": 0.29, "standard_deviation": 0.28, "sites": 4}, "below_conduction_edge_in_hse06_ev": {"mean": 4.62, "standard_deviation": 0.27, "sites": 4}, "above_valence_edge_by_site_in_hse06_ev": [0.52, 0.31, null, 0.43, null, -0.11], "notes_on_hse06": ["At 2 of the 6 sites there is no value, as a carrier lay away from the defect, the orbital nearest the gap wasn't the defect's, the changed state wasn't found on it, or a calculation failed. The mean leaves such sites out.", "At 1 of the 6 sites it lies within the valence band."]}, {"from_charge": "0", "to_charge": "−1", "above_valence_edge_in_hse06_ev": {"mean": 3.35, "standard_deviation": 0.28, "sites": 6}, "below_conduction_edge_in_hse06_ev": {"mean": 1.54, "standard_deviation": 0.25, "sites": 6}, "above_valence_edge_by_site_in_hse06_ev": [3.5, 3.6, 2.98, 3.61, 3.36, 3.03]}, {"from_charge": "−1", "to_charge": "0", "above_valence_edge_in_hse06_ev": {"mean": 0.67, "standard_deviation": 0.21, "sites": 6}, "below_conduction_edge_in_hse06_ev": {"mean": 4.21, "standard_deviation": 0.19, "sites": 6}, "above_valence_edge_by_site_in_hse06_ev": [0.87, 0.65, 0.46, 0.77, 0.89, 0.41]}], "u_by_charge_in_hse06_ev": {"0": {"mean": -0.48, "standard_deviation": 0.4, "sites": 6}}, "states_in_hse06": [{"charge": "+1", "sites_by_where_its_carriers_lie": {"on or beside the defect": 6}, "sites_where_it_is_the_lowest_of_the_charges_tried_somewhere_in_the_gap": 6, "sites_by_unpaired_electrons": {"0": 6}, "sites_with_a_new_bond_between_anions": {"N–O": 6}, "bonds_of_the_added_N": {"Ta": {"mean_number": 2.3, "mean_length_angstrom": 2.07}, "O": {"mean_number": 1.0, "mean_length_angstrom": 1.44}}, "formation_energy_in_hse06_ev": {"mean": 2.67, "standard_deviation": 0.47, "sites": 6}, "formation_energy_in_r2scan_ev": {"mean": 3.52, "standard_deviation": 0.48, "sites": 6}}, {"charge": "0", "sites_by_where_its_carriers_lie": {"on or beside the defect": 6}, "sites_where_it_is_the_lowest_of_the_charges_tried_somewhere_in_the_gap": 0, "sites_by_unpaired_electrons": {"1": 6}, "sites_by_element_with_most_spin": {"N": 6}, "spin_on_the_added_N_where_the_state_has_unpaired_electrons": {"mean": 0.84, "standard_deviation": 0.02, "sites": 6}, "bonds_of_the_added_N": {"Ta": {"mean_number": 2.7, "mean_length_angstrom": 2.12}}, "formation_energy_in_hse06_ev": {"mean": 5.11, "standard_deviation": 0.21, "sites": 6}, "formation_energy_in_r2scan_ev": {"mean": 5.03, "standard_deviation": 0.2, "sites": 6}}, {"charge": "−1", "sites_where_it_is_the_lowest_of_the_charges_tried_somewhere_in_the_gap": 6, "sites_by_unpaired_electrons": {"0": 6}, "bonds_of_the_added_N": {"Ta": {"mean_number": 2.7, "mean_length_angstrom": 1.99}}, "formation_energy_in_hse06_ev": {"mean": 7.06, "standard_deviation": 0.38, "sites": 6}, "formation_energy_in_r2scan_ev": {"mean": 6.26, "standard_deviation": 0.35, "sites": 6}}], "film": {"cells": 6, "atoms_in_a_cell": {"O": 75, "Ta": 30}, "atoms_of_all_its_cells_by_number_of_bonds_in_r2scan": {"O": {"2": 305, "3": 144, "4": 1}, "Ta": {"4": 2, "5": 50, "6": 109, "7": 18, "8": 1}}, "density_in_r2scan_rvv10_g_per_cm3": 7.66, "static_dielectric_constant_in_r2scan": 22.49, "electronic_dielectric_constant_in_r2scan": 4.44, "gap_in_hse06_ev": 4.88, "gap_in_r2scan_ev": 3.78, "cells_found_to_trap_one_hole_stably_with_nothing_added_in_hse06": "6 of 6", "level_of_that_hole_above_valence_edge_in_hse06_ev": {"mean": 1.01, "standard_deviation": 0.08, "sites": 6}, "cells_found_to_trap_one_electron_stably_with_nothing_added_in_hse06": "6 of 6", "level_of_that_electron_above_valence_edge_in_hse06_ev": {"mean": 4.6, "standard_deviation": 0.14, "sites": 6}}, "run_times": ["a batch of r²SCAN relaxations in our DFT code, 92 runs (105 atoms): 13 to 630 s each on 16 vCPUs (AMD EPYC, Intel Xeon).", "a batch of HSE06 relaxations in our DFT code, 33 runs (2 to 105 atoms): 13 to 302 s each on 16 vCPUs (AMD EPYC).", "a batch of HSE06 single points in our DFT code, 6 runs (105 atoms): 102 to 314 s each on 16 vCPUs (AMD EPYC)."]}